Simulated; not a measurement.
{"formula": "YZn3", "space_group": "Pnma", "property": "Bader charges", "method": {"name": "r²SCAN, with Bader's analysis of the density", "program": "our DFT code", "known_error": "In our tests on over 100 crystals, our DFT code's and VASP's mean charges of an element differed by 0.01 e in the median, and by about 0.3 e at most, in perchlorates, where our DFT code's match a calculation with all the electrons."}, "notes": ["Sites are numbered by element in the order of the structure's list, and are given only where an element's atoms differ by 0.05 e or more.", "A Bader charge is not an oxidation state: in a salt it's usually smaller, and in an alloy it also counts how the atoms share the space.", "Our own script averages the atoms' charges, and gives any maximum of the density on a bond between two like atoms of a non-metal or metalloid to those atoms.", "Electrons between the atoms, as in an electride, count as an atom's unless the density has a maximum there."], "values": {"mean_charges_e": {"Y": 1.62, "Zn": -0.54}, "charges_of_unlike_sites_e": {"Zn1": -0.58, "Zn2": -0.62, "Zn3": -0.42}, "mean_basin_volumes_Å3": {"Y": 16.1, "Zn": 18.7}}, "structure": {"cell": {"a": 6.644, "b": 4.338, "c": 10.009}, "sites": [["Y", "4c", 0.2202, 0.25, 0.1601], ["Zn", "4c", 0.0845, 0.25, 0.8541], ["Zn", "4c", 0.2761, 0.25, 0.4554], ["Zn", "4c", 0.4619, 0.25, 0.8931]], "relaxed_in": "r²SCAN", "starting_structure": "a measured one from the Crystallography Open Database"}, "ground_state": {"method": "r²SCAN", "program": "our DFT code", "energy_above_hull_meV_per_atom": 0, "magnetic_order": "none"}, "run_times": {"this_property": ["Our DFT code, r²SCAN single point with Bader charges (16 atoms, 320 k-points): 21 s on 16 vCPUs (AMD EPYC)."]}}